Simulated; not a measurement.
{"formula": "HfRe2", "space_group": "P6_3/mmc", "property": "orbital make-up of the electronic states", "method": {"name": "r²SCAN, with Löwdin's projections of the states", "program": "our DFT code", "known_error": "In our tests on 61 crystals, our DFT code and VASP agreed within 0.05 eV on a centre and 1 point on a share nine times in ten, but another choice of orbitals often changes a share by 10 to 60% of itself, and typically moves a centre by 0.1 eV, or by 0.3 for an early metal's d and 0.7 for a metal's p."}, "notes": ["Our DFT code projects the states on free atoms' orbitals, made orthogonal by Löwdin's method, and our own script averages over energy, so counts and shares are approximate.", "A shell's centre is the mean energy of the middle 80% of its filled states, over all its element's atoms, and its marks are the means around their 10% and 90% points. Its count includes its share of the bonds, so a formally empty shell has one too.", "Energies are from the Fermi level, and states are counted down to −12 eV, or −17 for Hf 5d. A shell may have gaps between its marks, so its centre is a mean and needn't be a level. Weight in a distant band can pull a mark far out, and the centre too.", "Densities of states are of both spins, and are converged to about 5%, except beside narrow peaks and in dips. Those at the Fermi level are averaged over about 0.1 eV, so beside a steep edge they take in its tail.", "The rest of the states lies in shells that aren't named, such as most elements' outer s, or in no orbital, as between the atoms. Most metals' empty p shells aren't projected on, so their neighbours' counts and shares take in part of that weight.", "These states are calculated without spin–orbit coupling, which would split Hf 5d and Re 5d."], "structure": {"cell": {"a": 5.248, "c": 8.604}, "sites": [["Hf", "4f", "1/3", "2/3", 0.0615], ["Re", "2a", 0, 0, 0], ["Re", "6h", 0.828, 0.656, 0.25]], "relaxed_in": "r²SCAN", "starting_structure": "a calculated one from the Materials Project"}, "values": {"filled_shells": {"Hf 5d": {"electrons_per_atom": 3.0, "centre_eV": -2.7, "lower_mark_eV": -5.5, "upper_mark_eV": -0.7}, "Re 5d": {"electrons_per_atom": 5.9, "centre_eV": -3.29, "lower_mark_eV": -5.6, "upper_mark_eV": -1.0}}, "states_at_the_fermi_level_per_eV_per_atom": 0.67, "mean_states_per_eV_per_atom_in_ranges_from_the_fermi_level": {"−1.5 to 0 eV": 0.61, "−0.3 to 0 eV": 0.78, "0 to 0.3 eV": 0.77, "0 to 1.5 eV": 0.79}, "shares_at_the_fermi_level_percent": {"Re 5d": 68, "Hf 5d": 24, "the rest": 8}, "states_at_the_fermi_level_per_eV_per_atom_of_its_element": {"Hf 5d": 0.48, "Re 5d": 0.68}}, "ground_state": {"method": "r²SCAN", "program": "our DFT code", "energy_above_hull_meV_per_atom": 0, "magnetic_order": "none"}, "notes_on_the_results": {"notes": ["Within 1.5 eV of the Fermi level the density of states, per eV and atom and averaged over about 0.1 eV, is highest (1.15) at +0.35 eV. It stays above half of that from −0.47 to +1.08 eV. Within 1.5 eV of the Fermi level it is lowest (0.36) at −0.70 eV."]}, "run_times": {"this_property": ["Our DFT code, r²SCAN single point with density of states (12 atoms, 256 k-points, 1,800-point k-mesh for the density of states): 18 s on 16 vCPUs (AMD EPYC)."]}}